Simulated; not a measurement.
{"formula": "RuAs2", "space_group": "Pnnm", "property": "Bader charges", "method": {"name": "r²SCAN, with Bader's analysis of the density", "program": "our DFT code", "known_error": "In our tests on over 100 crystals, our DFT code's and VASP's mean charges of an element differed by 0.01 e in the median, and by about 0.3 e at most, in perchlorates, where our DFT code's match a calculation with all the electrons."}, "notes": ["A Bader charge is not an oxidation state: in a salt it's usually smaller, and in an alloy it also counts how the atoms share the space.", "Our own script averages the atoms' charges, and gives any maximum of the density on a bond between two like atoms of a non-metal or metalloid to those atoms."], "values": {"mean_charges_e": {"Ru": 0.04, "As": -0.02}, "mean_basin_volumes_Å3": {"Ru": 15.6, "As": 17.5}}, "structure": {"cell": {"a": 5.435, "b": 6.202, "c": 3.001}, "sites": [["Ru", "2a", 0, 0, 0], ["As", "4g", 0.1708, 0.3667, 0]], "relaxed_in": "r²SCAN", "starting_structure": "a measured one from the Crystallography Open Database"}, "ground_state": {"method": "r²SCAN", "program": "our DFT code", "energy_above_hull_meV_per_atom": 0, "magnetic_order": "none"}, "notes_on_the_results": {"notes": ["The remaining notes are on the crystal's structure and ground state.", "At its size, the gap in r²SCAN is typically 20 to 40% too narrow, by our tests, and can be under half the real one."]}, "run_times": {"this_property": ["Our DFT code, r²SCAN single point with Bader charges (6 atoms, 360 k-points): 15 s on 4 vCPUs (AMD EPYC)."]}}